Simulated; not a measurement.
{"step": "N(CH3)2* + HCOOH* → HN(CH3)2* + HCOO*", "face": "Mo(111)", "about": "Part of a network of reactions for the thermal atomic layer deposition of Mo on itself. The slab was cut from the crystal at rev-vdW-DF2's lattice (a = 3.149 Å), and is 9.7 Å thick, with its lowest 50% of atoms held. In rev-vdW-DF2 its surface energy is 8% above that of the lowest face that was tried, (110). In rev-vdW-DF2's tests of this slab with Cl, CO and an adatom, a finer k-mesh than the energies' moved an energy of adsorption by up to 0.03 eV (1.5%), a wider cell (where the site was the same) by 0.010 eV (0.6%), and more held layers by 0.06 eV (3.7%), where the percentages are of those energies' mean size.", "method": "Plane-wave PAW DFT in our DFT code. rev-vdW-DF2 made the structures and vibrations, from starts that learned potentials proposed, and r²SCAN+rVV10, optB88-vdW and RPBE are single points on those structures. optB88-vdW is close kin to rev-vdW-DF2, so their agreement shows little, and RPBE has no dispersion, so it binds large fragments too weakly. A star marks what is adsorbed. Each fragment is alone in its cell on a clean face, where a film that grows is crowded and rough. Energies are electronic, with no zero-point energy unless they say so. The slab is Mo84, with its lowest 42 atoms held, in a cell of 1.20 nm² by 27.5 Å, with a dipole correction. Its k-mesh is 2×2 shifted for structures and 3×3 shifted for energies, which are extrapolated from a Gaussian smearing of 0.2 eV. Each energy had a search for lower electronic states. rev-vdW-DF2's also tested for a magnet, and the other methods have spin only where it found one. Wavenumbers are with the slab held still, so by the reduced mass the stretch of a bond to one of its atoms is too low, by up to about half where that atom is much the lighter. Reactants and products are each at their lowest found, and apart, from runs that aren't among those timed here. Atoms count as bonded within 1.22 times the sum of their covalent radii plus 0.1 Å, and hollows of different stacking aren't told apart.", "search": "The learned potential PET-MAD began 18 scans and 40 guesses with the bonds half made, and refined the lowest, which it also tried at 24 other places. Another learned potential climbed from 32 copies of the lowest tops. DFT tried 4 of the lowest paths, and a lower one may exist. Moves between sites and conformers are taken to be faster than the step. One calculator jumped between all these structures, which is the likely cause of any warning on its trajectory's energy.", "known_errors": ["Against 15 barriers of small molecules on Ru, Rh, Ir and NiAl, derived from measurements (three are those of functionals that match molecular beams, one of them RPBE), the mean absolute error was 0.41 eV (46% of the mean size) in rev-vdW-DF2, 0.50 (55%) in r²SCAN+rVV10, 0.35 (39%) in optB88-vdW and 0.16 (18%) in RPBE. On average rev-vdW-DF2 put the 7 from the gas 0.56 eV (77%) too low, the 5 splittings on the surface 0.29 eV (31%) too low and the 3 recombinations 0.28 eV (22%) too high. In rev-vdW-DF2, 29 differences between them of over 0.2 eV (0.87 on average) were 58% off, and 86% had the right sign. So rev-vdW-DF2 missed our pass mark (0.2 eV and 25%, with differences under 50% off and 85% right in sign). RPBE met it. Trends between faces are barely tested. No measured case had a halogen, a precursor or a large ligand, or was on Mo or a silicide.", "A random 162 steps were searched again on PET-MAD alone, about three times as hard and from another seed. In rev-vdW-DF2 its top was over 0.1 eV lower (about 14% of a typical barrier) in 24, and that much higher in 11. Only 10 of the lower ones were converged saddles that lead to the products, and those were at most 0.5 eV lower.", "As a test of the program alone, VASP made r²SCAN+rVV10 single points on the same structures for 1099 steps of smaller fragments without spin. Its barriers differed from our DFT code's by a mean 0.004 eV (0.6% of their mean size), and by at most 0.03."], "outcome": "The top is a saddle that was converged on DFT's forces, with a negative curvature along its mode. DFT relaxations from its two sides gave the structures before and after it. Those could stop at 0.05 eV/Å, so either may be a shelf and no true minimum.", "top_above_the_reactants_eV": {"rev-vdW-DF2": 0.35, "r²SCAN+rVV10": 0.48, "optB88-vdW": 0.32, "RPBE": 0.19, "range": "0.29 eV, 87% of their mean size (0.16 eV without RPBE)"}, "reaction_energy_eV": {"rev-vdW-DF2": -0.45, "r²SCAN+rVV10": -0.42, "optB88-vdW": -0.5, "RPBE": -0.82, "range": "0.40 eV, 73% of their mean size (0.08 eV without RPBE)", "signs": "agree"}, "rates": {"about": "By transition-state theory, at kT/h over the highest in free energy of the top and the two sides, with no tunnelling, diffusion or count of equivalent paths. Where two fragments meet, a constant is per site, and is to be multiplied by both coverages. The adsorbate's atoms vibrate harmonically on a rigid slab, with imaginary modes and those under 50 cm⁻¹ raised to that, which understates the entropy of what is loosely bound.", "°C": [200, 300, 400], "forward": {"rev-vdW-DF2_zero_point_change_to_the_top_eV": -0.03, "rev-vdW-DF2_prefactor_over_the_top_at_300_°C_per_s": "2.8e+12", "log10_rate_constant_per_s": {"rev-vdW-DF2": [9.0, 9.6, 10.0], "r²SCAN+rVV10": [7.6, 8.4, 9.0], "optB88-vdW": [9.3, 9.9, 10.2], "RPBE": [10.8, 11.1, 11.2], "range": [3.2, 2.7, 2.2], "range_without_RPBE": [1.7, 1.5, 1.2]}}, "backward": {"rev-vdW-DF2_zero_point_change_to_the_top_eV": -0.16, "rev-vdW-DF2_prefactor_over_the_top_at_300_°C_per_s": "3.6e+11", "log10_rate_constant_per_s": {"rev-vdW-DF2": [4.8, 6.0, 6.8], "r²SCAN+rVV10": [3.6, 5.0, 6.0], "optB88-vdW": [4.5, 5.7, 6.6], "RPBE": [2.5, 4.1, 5.2], "range": [2.3, 1.9, 1.6], "range_without_RPBE": [1.2, 1.0, 0.8]}}}, "in_rev-vdW-DF2": {"apart": {"N(CH3)2*": "N to 2 Mo", "HCOOH*": "O to 1 Mo (×2); C to 2 Mo", "HN(CH3)2*": "N to 1 Mo", "HCOO*": "O to 2 Mo; O to 1 Mo"}, "along_the_path": {"before": {"eV_against_the_top_on_the_structures_mesh": -0.07, "parting_O13–H14_Å": 1.0, "forming_N5–H14_Å": 2.29, "bonded": "N to 1 Mo; O to 1 Mo (×2); C to 2 Mo"}, "top": {"eV_against_the_top_on_the_structures_mesh": 0.0, "parting_O13–H14_Å": 1.08, "forming_N5–H14_Å": 1.6, "bonded": "N to 1 Mo; O to 1 Mo (×2); C to 2 Mo"}, "after": {"eV_against_the_top_on_the_structures_mesh": -0.83, "parting_O13–H14_Å": 2.12, "forming_N5–H14_Å": 1.03, "bonded": "N to 1 Mo; O to 1 Mo (×2); C to 2 Mo"}}, "at_the_top": {"bonds_to_the_slab_Å": {"N5–Mo(s)": [2.08], "O10–Mo(s)": [1.95], "C11–Mo(s)": [2.4, 2.42], "O13–Mo(s)": [2.18]}, "own_bonds_Å": {"C1–N5": 1.47, "N5–C6": 1.47, "O10–C11": 1.38, "C11–O13": 1.45}, "bader_charge_e": -1.35, "bader_charges_e": {"C1": 0.32, "N5": -1.1, "C6": 0.3, "O10": -1.03, "C11": 0.66, "O13": -1.1}, "work_function_eV": {"clean": 4.27, "with_it": 4.13}, "d_band_centre_of_the_bonded_atoms_when_clean_eV": -0.12, "largest_move_of_a_slab_atom_Å": 0.19, "wavenumbers_cm-1": "278i 52 91 106 144 155 179 198 208 240 251 306 397 465 473 588 794 889 939 1019 1030 1060 1095 1100 1125 1198 1259 1374 1379 1403 1412 1418 1428 1445 1748 2868 2881 2898 2927 2936 2941 2971", "structure_Å": "C1 0.00 0.00 2.86; H2 -0.66 0.19 3.73; H3 0.01 0.91 2.23; H4 1.03 -0.17 3.23; N5 -0.49 -1.14 2.08; C6 -0.63 -2.32 2.95; H7 -1.34 -2.11 3.77; H8 0.34 -2.62 3.39; H9 -1.03 -3.18 2.38; O10 -3.73 -2.29 1.99; C11 -4.04 -1.01 1.58; H12 -4.88 -0.61 2.17; O13 -2.93 -0.09 1.78; H14 -1.99 -0.62 1.82; Mo(s) 0.11 -1.55 0.13; Mo(s) -3.94 -2.97 0.17; Mo(s) -4.81 -0.66 -0.67; Mo(s) -3.09 1.26 0.07"}}, "run_times": ["a search for a fragment's poses with the learned potential PET-MAD (93 atoms): 336 s on 16 vCPUs (Intel Xeon).", "a search for a step's saddles with the learned potential PET-MAD (98 atoms): 1,426 s on 16 vCPUs (Intel Xeon).", "rev-vdW-DF2 search for a saddle and its ends in our DFT code, with the learned potential PET-MAD choosing the steps, 2 runs (98 atoms): 2,251 to 2,884 s each on 16 vCPUs (Intel Xeon).", "rev-vdW-DF2 relaxation of a slab in our DFT code (84 atoms): 71 s on 16 vCPUs (Intel Xeon).", "rev-vdW-DF2 single point on a slab in our DFT code, with a search for lower electronic states, 3 runs (84 to 98 atoms): 73 to 595 s each on 16 vCPUs (AMD EPYC, Intel Xeon).", "r²SCAN+rVV10 single point on a slab in our DFT code, with a search for lower electronic states, 2 runs (84 to 98 atoms): 220 to 760 s each on 16 vCPUs (AMD EPYC, Intel Xeon).", "optB88-vdW single point on a slab in our DFT code, with a search for lower electronic states, 2 runs (84 to 98 atoms): 70 to 113 s each on 16 vCPUs (AMD EPYC).", "RPBE single point on a slab in our DFT code, with a search for lower electronic states, 2 runs (84 to 98 atoms): 80 to 102 s each on 16 vCPUs (AMD EPYC, Intel Xeon).", "searches for saddles and their ends with a learned potential, and not DFT (98 atoms): 26 s on one shared H100.", "rev-vdW-DF2 force constants of an adsorbate by finite differences in our DFT code, 3 runs (98 atoms): 715 to 875 s each on 16 vCPUs (AMD EPYC)."]}